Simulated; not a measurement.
{"formula": "Sr2RhIrZn6", "space_group": "R-3m", "property": "electric field gradients and quadrupole couplings", "method": {"name": "r²SCAN", "program": "dft", "known_error": "These runs use's own PAW data, which differ from the ground state's."}, "notes": ["The gradients are for atoms at rest. Vzz is the tensor's principal value of largest size. A coupling is the size of eQVzz/h, for the isotope's tabulated quadrupole moment Q (Stone, IAEA, INDC(NDS)-0833, 2021).", "Spin–orbit coupling is left out, which can move the gradients at and beside Ir. In our tests it moved some heavy elements' by next to nothing, and Bi's in Bi₂Se₃ by over half."], "caution": "Some of these results are doubtful; see the notes after them.", "structure": {"cell": {"a": 6.514, "c": 17.373}, "sites": [["Sr", "6c", 0, 0, 0.2095], ["Rh", "3a", 0, 0, 0], ["Ir", "3b", 0, 0, 0.5], ["Zn", "18h", 0.1423, 0.8577, 0.6061]], "relaxed_in": "r²SCAN", "starting_structure": "a calculated one from the Alexandria database"}, "values": {"sites": {"Sr": {"Vzz_1e21_V_per_m2": 0.06, "asymmetry": 0.0, "isotope": "87Sr", "quadrupole_coupling_size_MHz": 0.442, "highest_NQR_line_MHz": 0.074}, "Rh": {"Vzz_1e21_V_per_m2": 1.98, "asymmetry": 0.0}, "Ir": {"Vzz_1e21_V_per_m2": -1.58, "asymmetry": 0.0, "Vzz_axis": "along c", "isotope": "191Ir", "quadrupole_coupling_size_MHz": 31.2, "highest_NQR_line_MHz": 15.6}, "Zn": {"Vzz_1e21_V_per_m2": -13.3, "asymmetry": 0.04, "isotope": "67Zn", "quadrupole_coupling_size_MHz": 39.3, "highest_NQR_line_MHz": 11.8}}}, "ground_state": {"method": "r²SCAN", "program": "dft", "energy_above_hull_meV_per_atom": 0, "magnetic_order": "none"}, "notes_on_the_results": {"notes": ["At Ir, a coarser mesh of k-points changes the gradient by 13%.", "By Löwdin's projections in the DFT code, Ir's d orbitals hold 8.54 electrons, and dxy + dx²−y² − (dxz + dyz)/2 − dz² is +0.13, with z along the axis of Vzz. These counts move charge from anions to cations, so they compare only between sites with like neighbours, and to about 0.03 electron. A positive imbalance makes Vzz more positive, but uneven p orbitals, which aren't counted, often outweigh it.", "The gradient at Ir is less sure than the known error says.", "At Sr, Rh and Zn, a coarser mesh of k-points may change the gradient by up to a quarter, or by 0.04 × 10²¹ V/m² where it is small.", "The remaining notes are on the crystal's structure and ground state.", "The crystal's relaxation began in space group P-1 with 10 atoms in the primitive cell, and ended within 0.03 Å of the higher symmetry of space group R-3m."]}, "run_times": {"this_property": ["r²SCAN single point with electric field gradients (10 atoms, 2,000 k-points): 38 s on 16 vCPUs (Intel Xeon).", "r²SCAN single point with electric field gradients on a coarser k-mesh as a check (10 atoms, 864 k-points): 3.1 min on 4 vCPUs (Intel Xeon).", "r²SCAN single point (10 atoms, 432 k-points): 19 s on 16 vCPUs (AMD EPYC).", "Together these used 28 vCPU-minutes."]}}